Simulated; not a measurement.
{"material": "Pm-3m LuPd(100) on P4₂/mnm CrO₂(100)", "family": "joints between two conductors", "design": {"substrate": "CrO2", "film": "LuPd", "fit": 1}, "method": "One abrupt interface between two stoichiometric slabs in vacuum, at 0 K, with the film strained to the substrate. Indices are on the axes of each space group's standard setting. Each crystal was relaxed beforehand in r²SCAN+rVV10 in VASP. The learned potential PET-MAD ranked its faces and endings, and with D3 chose the arrangement, and but for magnetic metals and some other magnets set the film's thinning and inner displacements and each slab's far face, which DFT holds as they are. On earlier builds of our DFT code (PAW, 480 eV, dipole correction), r²SCAN+rVV10 first relaxed up to 6 Å on each side of the interface, and the same atoms of each slab alone, for up to three pairs of endings. The values are those of the pair with the highest work of separation less the cost of its two cuts, which is the potential's less what the bare slabs gain in DFT.", "check_against_measurements": {"summary": "The works were compared with published values for 30 pairs. The 6 pairs of solid elements, whose values rest on estimated surface energies, were 0.27 J/m² off (root mean square), but the 24 of a metal on a carbide, nitride or boride, mostly measured as liquid drops and then raised by 28% (the median by which the solid metals' calculated surface energies exceed their liquids' measured surface tensions), were 1.3 J/m² too high on average, and their differences hardly beat predicting none (1.15 against 1.26 J/m²). The work functions of 41 faces, nearly all of elements, were 0.31 eV off, and 0.11 eV too low on average. Works between other compounds, and the distance, are unchecked. About a fifth of the library was added after this comparison: most of its magnets, ordered alloys and semimetals, every crystal of over 24 atoms, and those with Pr, Nd or a noble gas.", "properties": {"work of separation": {"bar": "missed, with an error in a change of 1.18 J/m², against a bar of 0.45 and 1.44 for predicting no change", "least_change_taken_as_resolved": "1.45 J/m²"}, "contact potential": {"bar": "missed, with an error in a change of 0.41 eV, against a bar of 0.30 and 0.82 for predicting no change", "least_change_taken_as_resolved": "0.45 eV"}}}, "warnings": ["r²SCAN often makes a magnetic metal's moments too large, as it may CrO₂'s.", "Nothing tests how far the two crystals would react in time, or whether this interface could be grown. Other faces, endings or oxygen contents can give very different values."], "caution": "Some of these results are doubtful; see the notes after them.", "substrate": {"formula": "CrO2", "space_group": "P4_2/mnm", "lattice_lengths_A": [4.406, 4.406, 2.914], "face": "(100)", "cells_in_the_ending": 1, "outer_planes_before_relaxing": "O, Cr at 0.9 Å, O at 1.7 Å, O at 2.2 Å", "on_the_relaxed_bare_face": "each element's outermost atom lies at a depth of 0.0 Å for O and 0.9 Å for Cr", "bare_work_function_eV": 6.49}, "film": {"formula": "LuPd", "space_group": "Pm-3m", "lattice_lengths_A": [3.395, 3.395, 3.395], "face": "(100)", "cells_in_the_ending": 1, "outer_planes_before_relaxing": "Lu, Pd at 1.7 Å", "on_the_relaxed_bare_face": "each element's outermost atom lies at a depth of 0.0 Å for Lu and 1.6 Å for Pd", "note": "The lattice lengths are the unstrained crystal's, and the bare levels the strained film's.", "bare_work_function_eV": 3.82}, "fit": "6 cells of LuPd(100) on 5 of CrO₂(100), with [012] along [012], in 64.2 Å² and 138 atoms; the film is strained by −3.3% and −4.0% in the plane and +4.7% along its normal", "values": {"work_of_separation_J_per_m2": 5.54, "shortest_distance_across_A": 2.04, "contact_potential_eV": -2.67}, "standard_errors": {}, "definitions": {"work_of_separation_J_per_m2": "The energy to part the interface into two relaxed slabs, with the film still strained.", "shortest_distance_across_A": "The shortest distance between an atom of the substrate and one of the film.", "contact_potential_eV": "The film's work function less the substrate's, on the bare faces that join."}, "search": ["the learned potential PET-MAD, with D3's dispersion, relaxed 32 placings of 2 pairs of endings, and has a work of separation of 3.21 J/m² for this one", "CrO₂ ends, before relaxing and in one cell of its face, in O, Cr at 0.9 Å, O at 1.7 Å, O at 2.2 Å", "LuPd ends, before relaxing and in one cell of its face, in Lu, Pd at 1.7 Å", "the potential has no spin, and was given V in place of Cr", "in the search, magnetic CrO₂ kept its bulk's structure throughout"], "other_endings": [], "bonding": "shortest distance across 2.04 Å (Lu–O, the film's atom first); contacts within 1.17 times their covalent radii and 0.7 Å of both atoms' shortest: Lu–O 23.4 per nm² at 2.04–2.26 Å", "magnetism": ["bulk CrO₂ is ferromagnetic, with 2.3 µB on Cr and 2.0 µB for each formula unit, which came lowest from 7 collinear starts in VASP's r²SCAN before it was relaxed, by 91 meV for each magnetic atom; longer and non-collinear orders weren't tried, and the real crystal's may differ", "in our DFT code, by Hirshfeld's partition and not in VASP's spheres, its magnetic atoms nearest the interface have 2.7 to 2.8 µB on Cr, against 1.9 to 2.0 µB on Cr at the bare face; inside the slab they have 2.2 µB on Cr", "with spins started as in the bulk, the joined cell has 69.2 µB, and its parts 60.0"], "moments_of_the_structures_atoms_bohr_magnetons": [-0.27, 2.26, -0.02, -0.04, 2.13, -0.06, -0.04, 2.17, -0.03, -0.02, 2.21, 0.05, 0.11, 2.48, 0.09, 0.09, 2.85, 0.04, -0.28, 2.27, -0.02, -0.04, 2.13, -0.06, -0.04, 2.15, -0.04, -0.03, 2.2, 0.03, 0.05, 2.47, 0.13, 0.07, 2.77, 0.09, -0.28, 2.27, -0.02, -0.04, 2.12, -0.05, -0.04, 2.16, -0.02, -0.02, 2.24, 0.06, -0.01, 2.56, 0.1, 0.07, 2.7, 0.05, -0.28, 2.27, -0.02, -0.04, 2.13, -0.05, -0.04, 2.17, -0.02, -0.02, 2.29, 0.03, 0.07, 2.35, 0.07, 0.07, 2.11, 0.04, -0.27, 2.26, -0.02, -0.04, 2.13, -0.05, -0.04, 2.16, -0.03, -0.03, 2.28, -0.0, 0.03, 2.51, 0.14, 0.03, 2.75, 0.06, 0.01, 0.0, 0.0, 0.0, 0.0, 0.0, 0.01, 0.06, 0.0, 0.0, 0.0, -0.0, 0.0, -0.0, 0.0, 0.05, -0.0, 0.0, -0.0, 0.0, 0.0, 0.0, 0.0, 0.11, 0.0, 0.0, -0.0, 0.0, 0.0, 0.0, 0.01, 0.04, 0.01, 0.0, -0.0, 0.0, 0.0, -0.0, 0.01, 0.09, 0.0, -0.0, -0.0, 0.0, 0.0, 0.0, 0.01, 0.07], "structure": {"cell_A": [[-5.828, 4.406, 0.0], [-2.914, -8.813, 0.0], [0.0, 0.0, 40.32]], "symbols": "O Cr O O Cr O O Cr O O Cr O O Cr O O Cr O O Cr O O Cr O O Cr O O Cr O O Cr O O Cr O O Cr O O Cr O O Cr O O Cr O O Cr O O Cr O O Cr O O Cr O O Cr O O Cr O O Cr O O Cr O O Cr O O Cr O O Cr O O Cr O O Cr O O Cr O Pd Lu Pd Lu Pd Lu Pd Lu Pd Lu Pd Lu Pd Lu Pd Lu Pd Lu Pd Lu Pd Lu Pd Lu Pd Lu Pd Lu Pd Lu Pd Lu Pd Lu Pd Lu Pd Lu Pd Lu Pd Lu Pd Lu Pd Lu Pd Lu", "substrate_atoms": 90, "positions_from_the_learned_potential_A": [[-5.83, -3.07, 6.84], [-4.37, -2.2, 7.71], [-5.83, -1.33, 8.58], [-4.37, -3.54, 9.04], [-5.83, -4.41, 9.91], [-4.37, -0.87, 10.78], [-5.83, -3.07, 11.24], [-4.37, -2.2, 12.11], [-5.83, -1.33, 12.98], [-4.37, -3.54, 13.45], [-5.83, -4.41, 14.32], [-4.37, -0.87, 15.19], [-5.83, -3.07, 15.65], [-4.37, -2.2, 16.52], [-5.83, -1.33, 17.39], [-4.37, -3.54, 17.85], [-5.83, -4.41, 18.72], [-4.37, -0.87, 19.59], [-5.83, 1.33, 6.84], [-4.37, 2.2, 7.71], [-5.83, 3.07, 8.58], [-4.37, 0.87, 9.04], [-5.83, 0.0, 9.91], [-7.29, -5.28, 10.78], [-5.83, 1.33, 11.24], [-4.37, 2.2, 12.11], [-5.83, 3.07, 12.98], [-4.37, 0.87, 13.45], [-5.83, 0.0, 14.32], [-7.29, -5.28, 15.19], [-5.83, 1.33, 15.65], [-4.37, 2.2, 16.52], [-5.83, 3.07, 17.39], [-4.37, 0.87, 17.85], [-5.83, 0.0, 18.72], [-7.29, -5.28, 19.59], [-2.91, -3.07, 6.84], [-1.46, -2.2, 7.71], [-2.91, -1.33, 8.58], [-1.46, -3.54, 9.04], [-2.91, -4.41, 9.91], [-1.46, -0.87, 10.78], [-2.91, -3.07, 11.24], [-1.46, -2.2, 12.11], [-2.91, -1.33, 12.98], [-1.46, -3.54, 13.45], [-2.91, -4.41, 14.32], [-1.46, -0.87, 15.19], [-2.91, -3.07, 15.65], [-1.46, -2.2, 16.52], [-2.91, -1.33, 17.39], [-1.46, -3.54, 17.85], [-2.91, -4.41, 18.72], [-1.46, -0.87, 19.59], [-2.91, 1.33, 6.84], [-4.37, -6.61, 7.71], [-5.83, -5.74, 8.58], [-1.46, 0.87, 9.04], [-2.91, 0.0, 9.91], [-4.37, -5.28, 10.78], [-2.91, 1.33, 11.24], [-4.37, -6.61, 12.11], [-5.83, -5.74, 12.98], [-1.46, 0.87, 13.45], [-2.91, 0.0, 14.32], [-4.37, -5.28, 15.19], [-2.91, 1.33, 15.65], [-4.37, -6.61, 16.52], [-5.83, -5.74, 17.39], [-1.46, 0.87, 17.85], [-2.91, 0.0, 18.72], [-4.37, -5.28, 19.59], [-2.91, -7.48, 6.84], [-7.29, -2.2, 7.71], [-2.91, -5.74, 8.58], [-7.29, -3.54, 9.04], [0.0, 0.0, 9.91], [-7.29, -0.87, 10.78], [-2.91, -7.48, 11.24], [-7.29, -2.2, 12.11], [-2.91, -5.74, 12.98], [-7.29, -3.54, 13.45], [0.0, 0.0, 14.32], [-7.29, -0.87, 15.19], [-2.91, -7.48, 15.65], [-7.29, -2.2, 16.52], [-2.91, -5.74, 17.39], [-7.29, -3.54, 17.85], [0.0, 0.0, 18.72], [-7.29, -0.87, 19.59], [-2.22, -0.33, 33.48], [-5.87, 3.34, 31.91], [-2.22, -0.33, 30.06], [-5.87, 3.35, 28.32], [-2.22, -0.32, 26.54], [-5.85, 3.35, 24.78], [-2.21, -0.34, 23.01], [-5.75, 3.22, 21.23], [-3.68, -4.73, 33.48], [-7.32, -1.06, 31.91], [-3.68, -4.73, 30.06], [-7.32, -1.06, 28.32], [-3.68, -4.73, 26.54], [-7.31, -1.06, 24.86], [-3.7, -4.72, 23.21], [-7.42, -0.98, 21.6], [-5.14, -1.8, 33.48], [-2.95, -2.53, 31.91], [-5.14, -1.8, 30.06], [-2.95, -2.53, 28.32], [-5.14, -1.79, 26.54], [-2.96, -2.49, 24.74], [-5.1, -1.86, 23.02], [-2.94, -2.14, 20.72], [-6.59, 1.14, 33.48], [-4.41, 0.41, 31.91], [-6.6, 1.14, 30.06], [-4.41, 0.41, 28.32], [-6.6, 1.14, 26.54], [-4.41, 0.42, 24.82], [-6.67, 1.24, 23.07], [-4.45, 0.39, 21.45], [-3.68, 2.61, 33.48], [-4.41, -6.94, 31.91], [-3.68, 2.61, 30.06], [-4.41, -6.93, 28.32], [-3.68, 2.61, 26.54], [-4.37, -6.97, 24.71], [-3.57, 2.56, 23.07], [-4.42, -7.14, 20.77], [-8.05, -3.26, 33.48], [-5.87, -4.0, 31.91], [-8.05, -3.26, 30.06], [-5.87, -4.0, 28.32], [-8.05, -3.26, 26.54], [-5.9, -4.0, 24.81], [-8.11, -3.36, 22.88], [-5.69, -4.18, 21.39]], "relaxed_positions_A": [[-5.83, -3.07, 6.84], [-4.37, -2.2, 7.71], [-5.83, -1.33, 8.58], [-4.37, -3.54, 9.04], [-5.83, -4.41, 9.91], [-4.37, -0.87, 10.78], [-5.83, -3.07, 11.24], [-4.37, -2.2, 12.11], [-5.83, -1.33, 12.98], [-4.37, -3.54, 13.45], [-5.85, -4.4, 14.24], [-4.36, -0.87, 15.22], [-5.82, -3.2, 15.81], [-4.38, -2.19, 16.46], [-5.76, -1.42, 17.55], [-4.21, -3.56, 18.74], [-5.9, -4.27, 18.32], [-4.16, -0.65, 20.09], [-5.83, 1.33, 6.84], [-4.37, 2.2, 7.71], [-5.83, 3.07, 8.58], [-4.37, 0.87, 9.04], [-5.83, 0.0, 9.91], [-7.29, -5.28, 10.78], [-5.83, 1.33, 11.24], [-4.37, 2.2, 12.11], [-5.83, 3.07, 12.98], [-4.37, 0.87, 13.45], [-5.82, -0.02, 14.29], [-7.3, -5.24, 15.19], [-5.83, 1.29, 15.72], [-4.49, 2.32, 16.48], [-5.9, 3.05, 17.53], [-4.42, 0.97, 18.08], [-5.75, -0.16, 18.89], [-7.18, -5.15, 20.12], [-2.91, -3.07, 6.84], [-1.46, -2.2, 7.71], [-2.91, -1.33, 8.58], [-1.46, -3.54, 9.04], [-2.91, -4.41, 9.91], [-1.46, -0.87, 10.78], [-2.91, -3.07, 11.24], [-1.46, -2.2, 12.11], [-2.91, -1.33, 12.98], [-1.46, -3.54, 13.45], [-2.89, -4.4, 14.28], [-1.48, -0.88, 15.23], [-2.93, -3.16, 15.75], [-1.47, -2.28, 16.5], [-2.91, -1.33, 17.53], [-1.52, -3.56, 18.39], [-2.83, -4.94, 19.01], [-1.23, -0.87, 20.2], [-2.91, 1.33, 6.84], [-4.37, -6.61, 7.71], [-5.83, -5.74, 8.58], [-1.46, 0.87, 9.04], [-2.91, 0.0, 9.91], [-4.37, -5.28, 10.78], [-2.91, 1.33, 11.24], [-4.37, -6.61, 12.11], [-5.83, -5.74, 12.98], [-1.46, 0.87, 13.45], [-2.91, -0.05, 14.25], [-4.4, -5.26, 15.11], [-2.91, 1.23, 15.83], [-4.28, -6.42, 16.39], [-5.78, -5.83, 17.49], [-1.46, 0.98, 18.48], [-2.87, 0.49, 17.46], [-4.01, -5.74, 20.54], [-2.91, -7.48, 6.84], [-7.29, -2.2, 7.71], [-2.91, -5.74, 8.58], [-7.29, -3.54, 9.04], [0.0, 0.0, 9.91], [-7.29, -0.87, 10.78], [-2.91, -7.48, 11.24], [-7.29, -2.2, 12.11], [-2.91, -5.74, 12.98], [-7.29, -3.54, 13.45], [-0.02, -0.0, 14.31], [-7.25, -0.86, 15.18], [-2.93, -7.48, 15.74], [-7.27, -2.15, 16.51], [-2.91, -5.59, 17.34], [-7.38, -3.37, 18.09], [0.1, -0.1, 18.89], [-7.08, -1.09, 20.02], [-2.39, -0.67, 33.78], [-6.03, 3.0, 32.21], [-2.39, -0.67, 30.36], [-6.03, 3.0, 28.62], [-2.39, -0.67, 26.84], [-6.0, 2.96, 25.08], [-2.25, -0.56, 23.43], [-5.68, 2.86, 21.59], [-3.85, -5.08, 33.78], [-7.49, -1.41, 32.21], [-3.85, -5.08, 30.36], [-7.49, -1.4, 28.62], [-3.85, -5.07, 26.84], [-7.48, -1.37, 25.17], [-3.92, -4.93, 23.72], [-8.01, -1.44, 21.81], [-5.3, -2.14, 33.78], [-3.12, -2.88, 32.21], [-5.3, -2.14, 30.36], [-3.12, -2.87, 28.62], [-5.3, -2.14, 26.84], [-3.14, -2.76, 25.06], [-5.58, -2.43, 23.5], [-2.77, -2.13, 19.46], [-6.76, 0.8, 33.78], [-4.58, 0.06, 32.21], [-6.76, 0.8, 30.36], [-4.58, 0.07, 28.62], [-6.76, 0.8, 26.84], [-4.57, 0.09, 25.18], [-6.87, 0.82, 23.38], [-4.7, -0.43, 22.05], [-3.85, 2.27, 33.78], [-4.58, -7.28, 32.21], [-3.85, 2.27, 30.36], [-4.58, -7.28, 28.62], [-3.85, 2.27, 26.84], [-4.5, -7.3, 25.03], [-3.58, 2.09, 23.23], [-4.9, -7.69, 20.68], [-8.22, -3.61, 33.78], [-6.03, -4.34, 32.21], [-8.22, -3.61, 30.36], [-6.03, -4.34, 28.62], [-8.22, -3.61, 26.84], [-6.1, -4.41, 25.18], [-8.18, -3.78, 23.28], [-5.67, -4.53, 21.44]], "largest_force_eV_per_A": 0.519}, "notes_on_the_results": {"warnings": ["The joined cell has rearranged, moving an atom of Cr in CrO₂ by 1.4 Å and an atom of Lu in LuPd by 2.2 Å, and another search could end elsewhere.", "The crystals have begun to react or mix, and the values include that. These atoms have lost at least half of their shortest bonds to their own crystal, and are bonded to the other: 3 O of CrO₂ (from Cr to Lu) and 1 Lu of LuPd (from Pd to O).", "Relaxation hadn't settled in the joined cell (0.52 eV/Å).", "The 4f electrons of Lu are held in the core, as for a trivalent atom. The earlier builds, which ran the first relaxations and any first HSE06 run, had pslibrary's PAW files with an added f projector that was set by agreement with VASP."]}, "run_times": ["structure search with the learned potential PET-MAD and D3 (138 atoms): 235 s on 16 vCPUs (AMD EPYC).", "r²SCAN+rVV10 relaxation of a slab in our DFT code, 4 runs (48 to 138 atoms): 168 to 4,591 s each on 16 vCPUs (AMD EPYC, Intel Xeon).", "r²SCAN+rVV10 single point of a slab in our DFT code (138 atoms): 1,331 s on 60 vCPUs (AMD EPYC).", "r²SCAN+rVV10 relaxation of a slab in our DFT code (90 atoms): 309 s on 16 vCPUs (AMD EPYC).", "r²SCAN+rVV10 single point of a slab in our DFT code (90 atoms): 246 s on 16 vCPUs (AMD EPYC).", "r²SCAN+rVV10 single point of a slab in our DFT code (48 atoms): 338 s on 16 vCPUs (AMD EPYC).", "r²SCAN+rVV10 single point of a slab, with spin, in our DFT code (138 atoms): 500 s on 32 vCPUs (AMD EPYC).", "r²SCAN+rVV10 single point of a slab, with spin, in our DFT code (90 atoms): 183 s on 16 vCPUs (AMD EPYC).", "r²SCAN+rVV10 single point of a slab in our DFT code (48 atoms): 154 s on 8 vCPUs (AMD EPYC)."]}